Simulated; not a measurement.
{"formula": "MnCo3", "space_group": "I4/mmm", "property": "plasma frequency and Fermi velocity", "method": {"name": "r²SCAN", "program": "The DFT code and BoltzTraP2 26.3.1", "known_error": "In our tests on 28 metals, its plasma frequencies missed the measured ones by 13% in the median and were mostly too high, most of all in the magnets Fe and FeSn, at 1.7 and 2.6 times the measured."}, "notes": ["BoltzTraP2 interpolated the bands from 380 irreducible k-points. The sums over the Fermi surface are at 300 K, without spin–orbit coupling. The plasma frequency is Drude's, unscreened. All electrons are taken to have one mean free path λ, which isn't calculated. Correlations that make electrons heavier are left out.", "These are the figures of the magnetic order that is given, and can change much with that order.", "The remaining notes are on the crystal's structure and ground state.", "r²SCAN puts the magnetic metals Cr, Fe and Co too low in energy beside many of their compounds, so one that has been made can seem unstable, most of all where that element is among its competing phases.", "r²SCAN can give a metal moments that are too large, or that the real one lacks, and can choose the wrong order."], "values": {"plasma_frequency_eV": 5.99, "rms_fermi_velocity_1e5_m_per_s": 5.18, "resistivity_times_mean_free_path_1e-16_ohm_m2": 9.45, "lowest_plasma_frequency_eV": 5.85, "highest_plasma_frequency_eV": 6.05, "resistivity_times_mean_free_path_along_best_axis_1e-16_ohm_m2": 8.43, "resistivity_times_mean_free_path_along_worst_axis_1e-16_ohm_m2": 12.5, "spin_polarisation_of_current_percent": 72}, "structure": {"cell": {"a": 3.581, "c": 7.314}, "sites": [["Mn", "2a", 0, 0, 0], ["Co", "2b", 0, 0, 0.5], ["Co", "4d", 0, 0.5, 0.25]], "relaxed_in": "r²SCAN", "starting_structure": "a calculated one from the Open Quantum Materials Database"}, "ground_state": {"method": "r²SCAN", "program": "dft", "energy_above_hull_meV_per_atom": 146, "magnetic_order": "ferromagnetic"}, "notes_on_the_results": {"notes": ["The plasma frequency is 6.05 eV in the ab plane and 5.85 along c, with a root mean square of 5.99.", "The resistivity times λ is 8.43 × 10⁻¹⁶ Ω m² in the ab plane and 12.5 along c, with a harmonic mean of 9.45.", "The mean plasma frequency is 5.54 eV for the majority spin and 2.25 eV for the minority spin, which add in squares. In these sums the two spins have 0.15 and 0.45 states per eV and atom, with root-mean-square velocities of 9.67 and 2.25 × 10⁵ m/s. With one relaxation time, the current's spin polarisation is 72%, in favour of the majority spin."]}, "run_times": {"this_property": ["r²SCAN single point with band energies (4 atoms, 4,500 k-points, bands at 153 k-points, spin-polarised): 58 s on 4 vCPUs (Intel Xeon).", "r²SCAN single point with band energies, 2 runs (4 atoms, 4,500 k-points, spin-polarised): 8 s (bands at 320 k-points) and 15 s (bands at 380 k-points) on 16 vCPUs.", "BoltzTraP2, band interpolation and Boltzmann transport, 2 runs (4 atoms, 11 bands): 33 s (153 irreducible k-points) and 33 s (380 irreducible k-points) on 4 vCPUs (AMD EPYC).", "Together these used 14 vCPU-minutes."]}}